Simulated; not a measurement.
{"material": "amorphous SiO₂/largely crystalline HfO₂ with an oxide layer of 50% Ga and 50% Yb", "family": "dipole layers between amorphous silica and largely crystalline hafnia", "design": {"dopant": "Ga", "codopant": "Yb", "share": 50}, "added_cations_1e14_per_cm2": {"Ga": 3.63, "Yb": 3.63}, "method": "Learned potentials made this structure. NEP89 quenched the two films, and PET-MAD relaxed them, and then, with every mass set to 25 u, melted the middle of the stack at 5000 K, held it at 3200 K for 4.5 ps, cooled it to 1400 K in 9 ps and then to 100 K, and relaxed it. r²SCAN in VASP at 420 eV (PAW, Γ point, dipole correction) then relaxed it for up to 12 steps, towards 0.12 eV/Å. Atoms tagged 0 stayed where the potentials put them, and those tagged 2 moved as one body. A threshold shift is the vacuum step of a blank, which is the same stack with a layer of HfO₂, less this stack's. The learned potential is poor for open 4f shells, so it melted Lu in place of Yb, and only the DFT relaxation tells the two apart. There Yb is trivalent, with its 4f electrons held in the core, so their levels are left out of the gap. Our DFT code has no PAW file of Eu, Gd or Yb with 4f in the core, so VASP calculated these cells. The undoped ones are our DFT code's.", "check_against_measurements": "This method missed its check: for six elements, differences between mean shifts were 0.32 V off, where 0.25 was allowed and predicting no change gives 0.44. That supports a large change's direction, and not its size. The other quantities are unchecked. No measured shift was compared for Ga. No measured shift was compared for Yb.", "limits": "There is no silicon channel, gate metal or fixed charge, and the layer was put at the interface by hand. The potentials have no explicit long-range electrostatics. PET-MAD's energies favour large dipoles more than r²SCAN's do, so it probably exaggerates differences between layers. The slab's free faces can set its gap. The melt's height is fixed by an assumed volume for each oxide, which the added thickness mostly repeats.", "note": "This is one small glass. Its step scatters from glass to glass by 0.6 to 1.2 V, depending on the layer, so only the mean of many is a prediction. A state's shares are of its weight inside VASP's PAW spheres, and another division would give other shares.", "zero_of_the_shifts": "The blank only adds HfO₂ to HfO₂, which should shift nothing, yet its vacuum step lies 0.26 ± 0.05 V from that of the stack with no layer, for an unknown cause. So the zero of these shifts is unsure by about that much, and those from the blank were mostly more negative than the measured ones.", "threshold_shift_of_all_cells_V": {"mean": 0.029, "standard_error": 0.077, "cells": 128, "mean_from_the_stack_with_no_layer": 0.294}, "r2SCAN": {"vacuum_step_hafnia_less_silica_eV": -0.281, "slab_gap_eV": 3.763, "highest_filled_state_shares": {"O": 0.93, "Si": 0.0, "Hf": 0.06, "Ga": 0.0, "Yb": 0.01}, "lowest_empty_state_shares": {"O": 0.4, "Si": 0.07, "Hf": 0.11, "Ga": 0.31, "Yb": 0.11}, "threshold_shift_V": -1.559, "largest_force_left_eV_per_angstrom": 0.246, "dopants": {"Ga": {"effective_coordination_number": 4.01, "oxygen_bond_angstrom": 1.873, "share_of_its_oxygens_on_Si": 0.43, "share_of_its_oxygens_on_Hf": 0.57}, "Yb": {"effective_coordination_number": 4.82, "oxygen_bond_angstrom": 2.176, "share_of_its_oxygens_on_Si": 0.35, "share_of_its_oxygens_on_Hf": 0.7}}, "Si_O_Si_bridges": 41, "oxygens_on_one_Si": 14, "O_O_bonds": 0}, "structure_from_the_learned_potentials": {"cell_angstrom": [10.5, 10.5, 29.0], "elements": "O Si O Si O O Si Si O Si O Si O O O O Si O O O O Si Si O O O Si O O O O O Si O O O O Si O O O O Si O O Si Si Si O O O Si O O Si O O O O O O Si Si O O O O O Si Si Si Si O Hf O O Hf O O O Hf Hf O O O Hf O Hf O Hf O O Hf O O O O Hf O O O O O Hf Hf O O Hf Hf O O Hf Hf O Hf O O Hf O O O O O O O O Hf O Hf O Hf O O O O O O Hf O O O Hf Hf Hf O O Ga O O Ga O Yb O O Yb O Ga O Yb Yb O O O Ga", "tags": "00111000011111000101011110011001010101110110101111110011011000000000001111222222211212111121222212111111212122222222212111122221112212121111211111111111111111111111", "positions_angstrom": [[10.264, 2.8, 5.465], [2.263, 7.018, 7.009], [4.287, 2.911, 13.542], [6.46, 10.427, 16.56], [3.981, 7.163, 10.822], [3.798, 2.827, 8.254], [10.419, 5.594, 7.505], [8.931, 3.667, 5.974], [3.517, 6.931, 6.006], [3.066, 3.216, 12.562], [4.428, 1.029, 10.099], [4.412, 2.626, 9.792], [8.806, 6.672, 10.699], [5.512, 9.201, 10.596], [2.628, 7.058, 8.59], [5.298, 7.05, 7.83], [6.586, 6.3, 8.422], [9.309, 8.0, 14.458], [7.691, 7.498, 8.487], [9.003, 5.151, 15.189], [1.378, 5.684, 6.826], [3.237, 8.439, 13.884], [7.832, 7.755, 17.292], [8.856, 2.63, 9.916], [0.352, 0.418, 10.948], [4.754, 1.205, 6.313], [3.985, 2.627, 6.65], [7.098, 0.72, 10.328], [2.542, 9.851, 14.011], [5.816, 10.239, 8.283], [1.142, 0.468, 6.095], [2.922, 1.513, 15.615], [9.658, 3.0, 8.535], [4.54, 8.614, 12.965], [2.437, 2.69, 6.101], [0.09, 5.798, 13.066], [10.167, 6.987, 8.281], [7.371, 6.177, 11.266], [6.022, 3.044, 9.976], [6.839, 3.52, 15.208], [7.506, 3.908, 5.187], [1.73, 8.649, 10.569], [5.705, 0.06, 9.837], [3.308, 9.922, 7.405], [7.61, 1.029, 16.412], [5.055, 7.336, 6.243], [0.569, 9.674, 10.008], [9.078, 7.55, 9.334], [6.542, 5.678, 9.953], [7.678, 2.468, 12.165], [9.594, 8.955, 9.866], [1.588, 6.021, 12.526], [1.452, 8.335, 6.501], [1.031, 9.946, 8.501], [2.498, 7.284, 10.17], [3.508, 3.32, 10.968], [5.306, 8.948, 6.019], [1.66, 6.096, 10.917], [7.791, 5.333, 12.646], [5.923, 6.235, 5.377], [10.247, 4.506, 8.687], [1.723, 9.815, 7.08], [6.281, 4.722, 5.948], [6.855, 5.044, 7.438], [4.933, 3.802, 6.02], [8.547, 2.899, 7.356], [9.44, 5.187, 6.283], [0.447, 2.175, 7.95], [0.943, 2.064, 6.38], [4.836, 10.209, 6.978], [5.082, 8.053, 11.589], [7.359, 2.296, 10.58], [5.091, 2.228, 17.581], [0.795, 9.217, 18.4], [0.584, 6.39, 23.749], [0.579, 8.832, 23.811], [9.334, 2.444, 23.388], [2.33, 6.439, 21.791], [4.08, 6.389, 23.748], [2.331, 1.192, 21.807], [2.33, 7.685, 23.38], [0.352, 4.473, 14.868], [0.607, 10.448, 20.173], [9.33, 9.164, 21.998], [4.697, 6.676, 18.102], [5.833, 2.444, 23.388], [9.124, 2.615, 18.163], [5.545, 1.025, 19.474], [9.744, 0.013, 18.043], [2.193, 6.516, 19.638], [5.828, 6.443, 21.79], [5.514, 10.202, 17.901], [0.583, 5.026, 22.273], [2.331, 3.91, 21.991], [7.582, 8.832, 23.813], [0.582, 3.588, 23.807], [7.496, 0.521, 20.019], [9.331, 7.688, 23.381], [6.208, 4.487, 18.323], [7.272, 6.38, 16.639], [7.51, 7.555, 18.923], [2.304, 2.762, 18.241], [1.09, 6.21, 15.678], [9.304, 6.45, 19.609], [4.081, 10.278, 22.289], [2.382, 7.844, 18.157], [9.334, 6.44, 21.794], [0.492, 3.767, 18.416], [7.582, 10.28, 22.291], [5.833, 3.914, 21.994], [7.582, 1.146, 23.766], [2.332, 2.442, 23.389], [0.581, 10.278, 22.289], [9.335, 3.91, 21.989], [7.585, 5.026, 22.27], [0.585, 1.145, 23.765], [4.079, 8.83, 23.809], [9.387, 1.187, 19.634], [4.082, 1.144, 23.764], [1.047, 9.264, 16.318], [4.054, 5.287, 20.129], [0.353, 3.197, 16.342], [0.528, 5.199, 20.084], [5.832, 9.168, 22.001], [7.585, 3.589, 23.803], [5.832, 1.196, 21.807], [5.83, 7.686, 23.38], [2.296, 0.074, 18.204], [7.714, 4.505, 16.962], [0.434, 7.702, 19.779], [4.081, 5.026, 22.272], [2.33, 9.164, 21.998], [7.706, 5.337, 20.238], [9.332, 1.191, 21.808], [2.199, 5.178, 18.159], [7.58, 6.391, 23.744], [5.294, 0.361, 15.486], [2.366, 1.371, 19.729], [1.815, 2.16, 12.802], [4.175, 2.506, 19.929], [4.081, 3.587, 23.805], [4.739, 2.514, 15.539], [5.919, 6.16, 19.516], [4.04, 3.853, 18.367], [4.006, 4.279, 16.287], [7.199, 8.965, 16.459], [1.814, 0.96, 14.28], [9.379, 5.16, 18.035], [0.516, 2.46, 19.934], [8.948, 6.419, 13.78], [6.447, 7.282, 11.965], [9.648, 1.233, 16.345], [3.706, 8.066, 15.387], [2.293, 7.281, 13.236], [3.221, 6.386, 16.593], [9.493, 7.798, 17.404], [0.078, 7.818, 15.76], [2.307, 4.634, 13.077], [3.417, 10.017, 16.487], [10.1, 1.611, 12.438], [4.044, 10.473, 20.2], [9.655, 3.291, 13.66], [10.488, 0.797, 14.338], [7.829, 3.641, 13.65]]}, "structure_after_r2SCAN": {"cell_angstrom": [10.5, 10.5, 29.0], "elements": "O Si O Si O O Si Si O Si O Si O O O O Si O O O O Si Si O O O Si O O O O O Si O O O O Si O O O O Si O O Si Si Si O O O Si O O Si O O O O O O Si Si O O O O O Si Si Si Si O Hf O O Hf O O O Hf Hf O O O Hf O Hf O Hf O O Hf O O O O Hf O O O O O Hf Hf O O Hf Hf O O Hf Hf O Hf O O Hf O O O O O O O O Hf O Hf O Hf O O O O O O Hf O O O Hf Hf Hf O O Ga O O Ga O Yb O O Yb O Ga O Yb Yb O O O Ga", "tags": "00111000011111000101011110011001010101110110101111110011011000000000001111222222211212111121222212111111212122222222212111122221112212121111211111111111111111111111", "positions_angstrom": [[10.264, 2.8, 5.465], [2.263, 7.018, 7.009], [4.212, 2.844, 13.436], [6.394, 10.354, 16.368], [4.027, 7.236, 10.768], [3.798, 2.827, 8.254], [10.419, 5.594, 7.505], [8.931, 3.667, 5.974], [3.517, 6.931, 6.006], [2.953, 3.109, 12.492], [4.454, 1.029, 10.101], [4.39, 2.623, 9.792], [8.794, 6.632, 10.664], [5.61, 9.255, 10.669], [2.628, 7.058, 8.59], [5.298, 7.05, 7.83], [6.586, 6.3, 8.422], [9.196, 7.977, 14.295], [7.691, 7.498, 8.487], [8.904, 5.005, 14.999], [1.378, 5.684, 6.826], [3.126, 8.432, 13.736], [7.699, 7.675, 17.077], [8.847, 2.674, 9.92], [0.368, 0.442, 10.874], [4.754, 1.205, 6.313], [3.985, 2.627, 6.65], [7.147, 0.76, 10.228], [2.239, 9.692, 13.449], [5.816, 10.239, 8.283], [1.142, 0.468, 6.095], [2.865, 1.311, 15.45], [9.658, 3.0, 8.535], [4.538, 8.585, 12.982], [2.437, 2.69, 6.101], [0.04, 5.806, 12.932], [10.167, 6.987, 8.281], [7.352, 6.15, 11.232], [5.99, 3.068, 9.993], [6.755, 3.415, 15.144], [7.506, 3.908, 5.187], [1.694, 8.598, 10.563], [5.738, 0.075, 9.836], [3.308, 9.922, 7.405], [7.558, 0.923, 16.204], [5.055, 7.336, 6.243], [0.571, 9.656, 10.002], [9.077, 7.544, 9.336], [6.505, 5.669, 9.929], [7.629, 2.415, 12.159], [9.593, 8.945, 9.87], [1.561, 5.934, 12.447], [1.452, 8.335, 6.501], [1.031, 9.946, 8.501], [2.524, 7.273, 10.166], [3.417, 3.296, 10.915], [5.306, 8.948, 6.019], [1.733, 6.02, 10.849], [7.74, 5.25, 12.553], [5.923, 6.235, 5.377], [10.247, 4.506, 8.687], [1.723, 9.815, 7.08], [6.281, 4.722, 5.948], [6.855, 5.044, 7.438], [4.933, 3.802, 6.02], [8.547, 2.899, 7.356], [9.44, 5.187, 6.283], [0.447, 2.175, 7.95], [0.943, 2.064, 6.38], [4.836, 10.209, 6.978], [5.122, 8.078, 11.604], [7.342, 2.324, 10.57], [4.93, 2.152, 17.424], [0.645, 9.23, 18.213], [0.421, 6.398, 23.508], [0.416, 8.84, 23.569], [9.171, 2.452, 23.146], [2.167, 6.447, 21.549], [3.916, 6.397, 23.506], [2.168, 1.2, 21.565], [2.167, 7.693, 23.138], [0.34, 4.419, 14.7], [0.43, 10.46, 19.965], [9.167, 9.172, 21.756], [4.641, 6.616, 17.796], [5.67, 2.452, 23.147], [8.889, 2.661, 17.919], [5.403, 1.036, 19.297], [9.613, 0.039, 17.862], [2.03, 6.52, 19.43], [5.664, 6.451, 21.548], [5.454, 10.166, 17.737], [0.42, 5.034, 22.031], [2.168, 3.918, 21.75], [7.419, 8.84, 23.571], [0.418, 3.596, 23.566], [7.349, 0.533, 19.804], [9.168, 7.696, 23.139], [6.063, 4.408, 18.16], [7.22, 6.254, 16.479], [7.374, 7.527, 18.715], [2.17, 2.782, 18.06], [0.952, 6.181, 15.52], [9.162, 6.457, 19.396], [3.918, 10.286, 22.047], [2.302, 7.878, 17.986], [9.171, 6.448, 21.552], [0.382, 3.802, 18.206], [7.419, 10.288, 22.049], [5.67, 3.922, 21.752], [7.419, 1.154, 23.524], [2.169, 2.45, 23.147], [0.418, 10.286, 22.048], [9.172, 3.918, 21.748], [7.422, 5.034, 22.028], [0.422, 1.153, 23.524], [3.916, 8.838, 23.567], [9.216, 1.219, 19.412], [3.919, 1.152, 23.523], [0.902, 9.301, 16.145], [3.902, 5.317, 19.884], [0.276, 3.172, 16.178], [0.398, 5.208, 19.871], [5.669, 9.176, 21.76], [7.422, 3.597, 23.562], [5.669, 1.204, 21.565], [5.667, 7.694, 23.138], [2.105, 0.103, 18.042], [7.625, 4.365, 16.877], [0.288, 7.699, 19.547], [3.918, 5.034, 22.03], [2.167, 9.172, 21.756], [7.564, 5.33, 20.001], [9.169, 1.199, 21.566], [2.072, 5.198, 17.941], [7.416, 6.399, 23.502], [5.213, 0.307, 15.329], [2.202, 1.398, 19.527], [1.74, 2.041, 12.717], [4.018, 2.511, 19.739], [3.918, 3.595, 23.563], [4.64, 2.424, 15.39], [5.788, 6.126, 19.279], [3.909, 3.834, 18.169], [3.857, 4.195, 16.094], [7.019, 8.85, 16.233], [1.725, 0.749, 14.14], [9.293, 5.169, 17.85], [0.337, 2.473, 19.68], [8.888, 6.36, 13.674], [6.469, 7.27, 11.955], [9.57, 1.212, 16.149], [3.47, 8.182, 15.295], [2.399, 7.087, 13.172], [3.1, 6.361, 16.392], [9.357, 7.797, 17.22], [-0.026, 7.82, 15.597], [2.15, 4.497, 13.035], [3.446, 9.968, 16.559], [9.978, 1.541, 12.334], [3.892, 10.478, 19.964], [9.682, 3.267, 13.483], [10.376, 0.724, 14.209], [7.835, 3.624, 13.639]]}, "run_times": ["melt and quench of 2 cells with the learned potential PET-MAD, 64 runs (164 atoms): 2,583 to 5,877 s each on 4 vCPUs (AMD EPYC, Intel Xeon).", "r²SCAN relaxation in VASP, 128 runs (164 atoms): 961 to 6,635 s each on 16 vCPUs (AMD EPYC, Intel Xeon).", "HSE06 single point in VASP, 4 runs (164 atoms): 1,147 to 1,885 s each on 16 vCPUs (AMD EPYC, Intel Xeon)."]}